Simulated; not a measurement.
{"formula": "Fe3OF5", "space_group": "C2/m", "property": "band gap and magnetic moments under pressure", "method": {"name": "r²SCAN+U (U = 2.5 eV on Fe), from cells of slightly less and more volume with the shape and atoms relaxed, at 0 K", "program": "dft", "known_error": "In our tests of r²SCAN on nine mostly stiff crystals without moments, the gap's dE/d ln V was on average 1.0 eV from the measured one and its dE/dP 7 meV per GPa, though a soft crystal's error per GPa can be many times that, and those tests say nothing of a magnet's slopes."}, "notes": ["The remaining notes are on the crystal's structure and ground state.", "In our tests on five chlorides and bromides, the gap in r²SCAN with a U was up to 1.5 eV too narrow. We have tested no fluoride, whose gap may be several eV too narrow.", "r²SCAN+U can choose the wrong magnetic order, or give one to a crystal that really has none."], "caution": "Some of these results are doubtful; see the notes after them.", "values": {"gap_slope_with_pressure_meV_per_GPa": -4.8, "gap_slope_with_log_volume_eV": 0.58, "least_direct_gap_slope_with_log_volume_eV": 0.04, "log_moment_slope_with_log_volume": 0.1, "hydrostatic_bulk_modulus_GPa": 120}, "structure": {"cell": {"a": 9.174, "b": 6.738, "c": 7.283, "beta": 109.76}, "sites": [["Fe", "2a", 0, 0, 0], ["Fe", "2c", 0, 0, 0.5], ["Fe", "4i", 0.338, 0, 0.8255], ["Fe", "4i", 0.3562, 0, 0.3468], ["O", "4i", 0.4292, 0, 0.6251], ["F", "4g", 0, 0.2913, 0], ["F", "4i", 0.12, 0, 0.3131], ["F", "4i", 0.2463, 0, 0.047], ["F", "8j", 0.1598, 0.2041, 0.6789]], "relaxed_in": "r²SCAN+U (U = 2.5 eV on Fe)", "starting_structure": "a calculated one from the Alexandria database"}, "ground_state": {"method": "r²SCAN+U", "program": "dft", "energy_above_hull_meV_per_atom": 14, "band_gap_eV": 1.05, "magnetic_order": "ferrimagnetic"}, "notes_on_the_results": {"notes": ["With 2% less and more volume (steps of 0.02 in ln V), and the shape and atoms relaxed, in the same magnetic order, the pressure changes by +2.51 and −2.31 GPa, which is a bulk modulus of 120 GPa. Each 1% of volume changes a by 0.32%, b by 0.42% and c by 0.31%, and the angles too.", "The r²SCAN+U gap changes by −10 meV when squeezed and by +13 meV when stretched, so dE/d ln V is 0.58 eV and dE/dP is −4.8 meV per GPa.", "The least direct gap changes by −1 meV when squeezed and by +1 meV when stretched, so its dE/d ln V is 0.04 eV and its dE/dP is −0.4 meV per GPa.", "The integral of the spin density's size, which is 1.38 μB per atom, changes by −0.19% when squeezed and by +0.19% when stretched, so d ln m/d ln V is 0.10. The net moment doesn't change.", "A slope of under 1 eV in the volume is within the method's error, so even its sign is unsure."]}, "run_times": {"this_property": ["r²SCAN+U relaxation in a fixed cell, 7 runs (18 atoms, 192 k-points, spin-polarised): from 60 s (2 steps) to 2.6 min (4 steps) on 16 vCPUs (Intel Xeon), summing to 12 min.", "r²SCAN+U single point with band energies, 3 runs (18 atoms, 192 k-points, bands at 54 k-points, spin-polarised): 25 to 52 s each on 16 vCPUs (Intel Xeon), summing to 2.0 min.", "Together these used 3.8 vCPU-hours."]}}